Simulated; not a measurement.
{"formula": "V5Sb", "space_group": "Cmmm", "property": "magnetic ground state among collinear orders", "method": {"name": "r²SCAN", "program": "dft", "known_error": "On metals of V to Ni other than oxides and halides in our tests, it told rightly whether a magnet has a net moment or is an antiferromagnet in 82 of 96, made strong magnets' net moments 14% too large on average, and gave moments to 13 of 22 that have no magnetic order. Its competing phases and elements may have used any of our builds. Put on one zero, their energies agreed within 0.13 meV per atom in nine of ten, but about one magnetic run in fifty ended in another state."}, "notes": ["The moments are spins alone, and a site's is that within a sphere whose radius is about 0.4 of its atom's shortest bond.", "A label such as V1 counts that element's sites, in the structure's order.", "The values with spin–orbit coupling rest on a further run, with no atom moved and the spins started along c. All the others leave it out.", "The polarisation is averaged over about 0.1 eV.", "Moments that are too large can reverse the polarisation's sign, as they do in iron.", "In our tests r²SCAN made most magnetic metals' net moments too large, a few by over half. A weak moment can be several times too large, and even a large one may not be real."], "caution": "Some of these results are doubtful; see the notes after them.", "structure": {"cell": {"a": 4.269, "b": 12.481, "c": 3.265}, "sites": [["V", "2a", 0, 0, 0], ["V", "4i", 0, 0.322, 0], ["V", "4j", 0, 0.163, 0.5], ["Sb", "2c", 0.5, 0, 0.5]], "relaxed_in": "r²SCAN", "starting_structure": "a calculated one from the Alexandria database"}, "values": {"magnetic_order": "ferrimagnetic", "kind_of_order_is_decided_in_this_method": false, "net_moment_μB_per_formula_unit": 0.63, "magnetisation_T": 0.084, "site_moments_μB": {"V1": 0.69, "V2": 0.45, "V3": -0.52}, "spin_polarisation_at_fermi_level_percent": 6, "with_spin_orbit": {"sizes_of_spin_moments_μB": {"V": {"from": 0.47, "to": 0.73}}, "net_spin_moment_μB_per_formula_unit": 0.66}, "without_it_on_the_same_k_points": {"sizes_of_spin_moments_μB": {"V": {"from": 0.47, "to": 0.73}}, "net_spin_moment_μB_per_formula_unit": 0.66}, "list_of_orders": [{"order": "the ground state's order (spins opposed in all of the V2–V3 pairs at 2.57 Å, all of the V1–V3 pairs at 2.61 Å, none of the V2–V2 pairs at 2.79 Å and none of the V1–V2 pairs at 3.08 Å)", "energy_meV_per_magnetic_atom": 0}, {"order": "spins opposed in none of the V2–V3 pairs at 2.57 Å, all of the V1–V3 pairs at 2.61 Å, all of the V2–V2 pairs at 2.79 Å and none of the V1–V2 pairs at 3.08 Å (0.2 to 0.6 μB on V)", "energy_meV_per_magnetic_atom": 3.0}, {"order": "spins opposed in all of the V2–V2 pairs at 2.79 Å and all of the V1–V2 pairs at 3.08 Å (0.4 μB on only 3/5 of the V)", "energy_meV_per_magnetic_atom": 6.6}]}, "ground_state": {"method": "r²SCAN", "program": "dft", "energy_above_hull_meV_per_atom": 83}, "notes_on_the_results": {"notes": ["By their coarse meshes of k-points, the list's energies can be several meV off.", "The magnetic order is undecided, since the lowest states are too close to rank with confidence. One of them has opposed spins and no net moment, and the values are for another. Spins are opposed in all of the V2–V3 pairs at 2.57 Å and in all of the V1–V3 pairs at 2.61 Å. DFT often gives a metal weak moments that the real one lacks, so this one's may not be real.", "This is the lowest state found from 30 collinear starts. The list's distances and energies, per V, are from rougher runs with fewer k-points, on the structure relaxed from parallel spins. Some spins of a parallel start turned over by themselves, so there is no relaxed parallel state to compare with. The list leaves out further states, from +6.8 up."]}}